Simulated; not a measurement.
{"formula": "TiSiTe3", "space_group": "R-3", "property": "Bader charges", "method": {"name": "r²SCAN+rVV10, with Bader's analysis of the density", "program": "our DFT code", "known_error": "In our tests on over 100 crystals, our DFT code's and VASP's mean charges of an element differed by 0.01 e in the median, and by about 0.3 e at most, in perchlorates, where our DFT code's match a calculation with all the electrons."}, "notes": ["A Bader charge is not an oxidation state: in a salt it's usually smaller, and in an alloy it also counts how the atoms share the space.", "Our own script averages the atoms' charges, and gives any maximum of the density on a bond between two like atoms of a non-metal or metalloid to those atoms.", "The values leave out spin–orbit coupling.", "The remaining notes are on the crystal's structure and ground state.", "Without a U, the gap in r²SCAN+rVV10 of a compound with moments on an open d shell can be several times too narrow.", "r²SCAN+rVV10 can choose the wrong magnetic order, or give one to a crystal that really has none."], "caution": "The crystal's structure or ground state is in some doubt; see the notes after the results.", "values": {"mean_charges_e": {"Ti": 1.45, "Si": 0.67, "Te": -0.71}, "mean_basin_volumes_Å3": {"Ti": 12.3, "Si": 16.1, "Te": 38.3}}, "structure": {"cell": {"a": 6.86, "c": 21.079}, "sites": [["Ti", "6c", 0, 0, 0.1662], ["Si", "6c", 0, 0, 0.4458], ["Te", "18f", 0.0011, 0.3542, 0.4147]], "relaxed_in": "r²SCAN+rVV10", "starting_structure": "a calculated one from the Alexandria database"}, "ground_state": {"method": "r²SCAN+rVV10", "program": "our DFT code", "energy_above_hull_meV_per_atom": 31, "magnetic_order": "antiferromagnetic", "kind_of_order_is_decided_in_this_method": false}, "notes_on_the_results": {"notes": ["The remaining notes are on the crystal's structure and ground state.", "The magnetic order is undecided, since the states that were compared may fill their orbitals differently.", "In its magnetic order, a distortion strains the crystal by up to 0.7% and shifts atoms by up to 0.06 Å, which is averaged out in the structure that is given."]}, "run_times": {"this_property": ["Our DFT code, r²SCAN+rVV10 single point with Bader charges (20 atoms, 72 k-points, spin-polarised): 2.6 min on 16 vCPUs (AMD EPYC)."]}}